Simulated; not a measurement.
{"material": "amorphous Y₀.₆Mg₀.₄O₁.₃ on 4H-SiC", "family": "amorphous insulators on GaN and silicon carbide", "design": {"channel": "4H-SiC", "host": "Y", "guest": "Mg", "share": 0.4, "nitrogen": 0}, "what": "one periodic stack of amorphous Y₀.₆Mg₀.₄O₁.₃ and 4H-SiC(0001), with two interfaces", "formula": "Mg17Y26C120H24O68Si120", "method": "Quenched from the melt with the learned potential PET-MAD, and partly relaxed in r²SCAN with the channel's inner planes held. The barriers use this stack's line-up, HSE06 edges for the channel, and dielectric-dependent PBE0 edges for the vibrating glass. The channel is two mirrored halves, whose backs are capped with hydrogen and face each other across a gap.", "check_against_measurements": {"summary": "Barriers for holes were compared with 18 photoemission values from three groups, mostly of simple oxides on GaN. A change of insulator within one group's values was 0.63 eV off, against 1.03 eV for predicting no change, but among the metal oxides alone it was hardly better than predicting no change. Barriers for electrons failed the same check (1.6 eV off, no better than no change), and oxynitrides, the interface's own dipole and the other properties are unchecked.", "properties": {"barrier for holes": {"bar": "missed, with an error in a change of 0.63 eV, where 0.5 was allowed and predicting no change gives 1.03", "least_change_taken_as_resolved": "0.65 eV"}}, "failed": {"barrier for electrons": "an error in a change of 1.63 eV, against a bar of 0.50 and 1.60 for predicting no change"}}, "known_limit": "Against 12 measured cases on GaN and SiC, ten of this method's conduction edges were within about 0.8 eV, as often high as low. MgO's was about 3 eV too low, and that of an oxide of Al and Ti 1.5 eV too high. So a change in the barrier for electrons between insulators was no better than predicting none.", "caveats": ["By our own rule, a cell is partly crystallised if its cations' strongest Bragg peak is over half a perfect crystal's. Glassy ones have 0.15 to 0.4 of it, and some lie between.", "The hybrid's gaps of these glasses can miss those of real films by about 2 eV either way. Silica's is 9.9 eV against a measured 8.9 (Afanas'ev and Stesmans, 2000), and MgO's barriers on GaN are 2.3 eV for holes and 0.1 for electrons, against a measured 1.2 and 2.8 (Supardan and colleagues, 2019)."], "quench_ps": 13.8, "partly_crystallised": false, "strongest_bragg_peak_of_the_cations": 0.231, "barriers_ev": {"electrons": -0.151, "holes": 2.593}, "r2scan_gap_at_one_k_point_ev": 1.659, "largest_force_left_ev_angstrom": 0.182, "structure_from_learned_potential": {"lattice_angstrom": [[9.228, 5.328, 0.0], [-9.228, 5.328, 0.0], [0.0, 0.0, 45.479]], "sites_fractional": [["Si", 0.0005, 0.5018, 0.6012], ["Si", 0.1651, 0.8336, 0.6002], ["Si", 0.0023, 0.9993, 0.6036], ["Si", 0.1598, 0.331, 0.6063], ["Si", 0.3336, 0.6641, 0.6022], ["Si", 0.3342, 0.1649, 0.6053], ["Si", 0.4975, 0.4988, 0.6032], ["Si", 0.6658, 0.833, 0.6028], ["Si", 0.496, 0.9944, 0.6022], ["Si", 0.667, 0.3351, 0.6026], ["Si", 0.83, 0.6662, 0.6022], ["Si", 0.8304, 0.1652, 0.6028], ["C", 0.1681, 0.6667, 0.5881], ["C", 0.3332, 0.0008, 0.5885], ["C", 0.1679, 0.1679, 0.5909], ["C", 0.3288, 0.495, 0.5899], ["C", 0.4996, 0.8311, 0.5883], ["C", 0.4987, 0.3324, 0.5899], ["C", 0.664, 0.6658, 0.5888], ["C", 0.834, 0.9999, 0.5897], ["C", 0.664, 0.1651, 0.5895], ["C", 0.8327, 0.5006, 0.5884], ["C", 0.9971, 0.8325, 0.5883], ["C", 0.9971, 0.332, 0.5893], ["Si", 0.1672, 0.6666, 0.5468], ["Si", 0.3335, 0.0008, 0.5472], ["Si", 0.1673, 0.1674, 0.5484], ["Si", 0.332, 0.4984, 0.5479], ["Si", 0.4999, 0.8328, 0.5471], ["Si", 0.4992, 0.3329, 0.5478], ["Si", 0.666, 0.6665, 0.5473], ["Si", 0.8337, 0.0, 0.5476], ["Si", 0.6662, 0.1665, 0.5475], ["Si", 0.833, 0.5, 0.547], ["Si", 0.9991, 0.8334, 0.547], ["Si", 0.9998, 0.3328, 0.5475], ["C", 0.1667, 0.5, 0.5335], ["C", 0.3333, 0.8333, 0.5335], ["C", 0.1667, 1.0, 0.5335], ["C", 0.3333, 0.3333, 0.5335], ["C", 0.5, 0.6667, 0.5335], ["C", 0.5, 0.1667, 0.5335], ["C", 0.6667, 0.5, 0.5335], ["C", 0.8333, 0.8333, 0.5335], ["C", 0.6667, 1.0, 0.5335], ["C", 0.8333, 0.3333, 0.5335], ["C", 0.0, 0.6667, 0.5335], ["C", 0.0, 0.1667, 0.5335], ["Si", 0.1667, 0.5, 0.4918], ["Si", 0.3333, 0.8333, 0.4918], ["Si", 0.1667, 1.0, 0.4918], ["Si", 0.3333, 0.3333, 0.4918], ["Si", 0.5, 0.6667, 0.4918], ["Si", 0.5, 0.1667, 0.4918], ["Si", 0.6667, 0.5, 0.4918], ["Si", 0.8333, 0.8333, 0.4918], ["Si", 0.6667, 1.0, 0.4918], ["Si", 0.8333, 0.3333, 0.4918], ["Si", 0.0, 0.6667, 0.4918], ["Si", 0.0, 0.1667, 0.4918], ["C", 0.1667, 0.6667, 0.478], ["C", 0.3333, 0.0, 0.478], ["C", 0.1667, 0.1667, 0.478], ["C", 0.3333, 0.5, 0.478], ["C", 0.5, 0.8333, 0.478], ["C", 0.5, 0.3333, 0.478], ["C", 0.6667, 0.6667, 0.478], ["C", 0.8333, 0.0, 0.478], ["C", 0.6667, 0.1667, 0.478], ["C", 0.8333, 0.5, 0.478], ["C", 0.0, 0.8333, 0.478], ["C", 0.0, 0.3333, 0.478], ["Si", 0.1667, 0.6667, 0.4365], ["Si", 0.3333, 0.0, 0.4365], ["Si", 0.1667, 0.1667, 0.4365], ["Si", 0.3333, 0.5, 0.4365], ["Si", 0.5, 0.8333, 0.4365], ["Si", 0.5, 0.3333, 0.4365], ["Si", 0.6667, 0.6667, 0.4365], ["Si", 0.8333, 0.0, 0.4365], ["Si", 0.6667, 0.1667, 0.4365], ["Si", 0.8333, 0.5, 0.4365], ["Si", 0.0, 0.8333, 0.4365], ["Si", 0.0, 0.3333, 0.4365], ["C", 1.0, 0.5, 0.4228], ["C", 0.1667, 0.8333, 0.4228], ["C", 0.0, 0.0, 0.4228], ["C", 0.1667, 0.3333, 0.4228], ["C", 0.3333, 0.6667, 0.4228], ["C", 0.3333, 0.1667, 0.4228], ["C", 0.5, 0.5, 0.4228], ["C", 0.6667, 0.8333, 0.4228], ["C", 0.5, 1.0, 0.4228], ["C", 0.6667, 0.3333, 0.4228], ["C", 0.8333, 0.6667, 0.4228], ["C", 0.8333, 0.1667, 0.4228], ["Si", 1.0, 0.5, 0.3811], ["Si", 0.1667, 0.8333, 0.3811], ["Si", 0.0, 0.0, 0.3811], ["Si", 0.1667, 0.3333, 0.3811], ["Si", 0.3333, 0.6667, 0.3811], ["Si", 0.3333, 0.1667, 0.3811], ["Si", 0.5, 0.5, 0.3811], ["Si", 0.6667, 0.8333, 0.3811], ["Si", 0.5, 1.0, 0.3811], ["Si", 0.6667, 0.3333, 0.3811], ["Si", 0.8333, 0.6667, 0.3811], ["Si", 0.8333, 0.1667, 0.3811], ["C", 0.1667, 0.6667, 0.3673], ["C", 0.3333, 0.0, 0.3673], ["C", 0.1667, 0.1667, 0.3673], ["C", 0.3333, 0.5, 0.3673], ["C", 0.5, 0.8333, 0.3673], ["C", 0.5, 0.3333, 0.3673], ["C", 0.6667, 0.6667, 0.3673], ["C", 0.8333, 0.0, 0.3673], ["C", 0.6667, 0.1667, 0.3673], ["C", 0.8333, 0.5, 0.3673], ["C", 0.0, 0.8333, 0.3673], ["C", 0.0, 0.3333, 0.3673], ["H", 0.1667, 0.6667, 0.3437], ["H", 0.3333, 0.0, 0.3437], ["H", 0.1667, 0.1667, 0.3437], ["H", 0.3333, 0.5, 0.3437], ["H", 0.5, 0.8333, 0.3437], ["H", 0.5, 0.3333, 0.3437], ["H", 0.6667, 0.6667, 0.3437], ["H", 0.8333, 0.0, 0.3437], ["H", 0.6667, 0.1667, 0.3437], ["H", 0.8333, 0.5, 0.3437], ["H", 0.0, 0.8333, 0.3437], ["H", 0.0, 0.3333, 0.3437], ["Si", 0.0031, 0.5037, 0.0001], ["Si", 0.1709, 0.8357, 0.9997], ["Si", 0.9988, 0.0071, 0.0001], ["Si", 0.1691, 0.335, 0.9992], ["Si", 0.3334, 0.6687, 0.9993], ["Si", 0.3335, 0.1686, 0.9999], ["Si", 0.5052, 0.5083, 0.9991], ["Si", 0.6685, 0.8411, 0.9999], ["Si", 0.5036, 0.0073, 0.9987], ["Si", 0.6679, 0.3389, 0.9997], ["Si", 0.8354, 0.6723, 0.0004], ["Si", 0.8344, 0.1729, 0.9988], ["C", 0.1684, 0.6692, 0.0139], ["C", 0.3361, 0.0034, 0.0134], ["C", 0.1681, 0.1699, 0.0138], ["C", 0.3355, 0.503, 0.0129], ["C", 0.4991, 0.8374, 0.0128], ["C", 0.5007, 0.3377, 0.013], ["C", 0.6693, 0.6729, 0.0138], ["C", 0.8338, 0.0067, 0.0139], ["C", 0.6683, 0.1718, 0.0131], ["C", 0.8357, 0.5042, 0.0135], ["C", 0.0034, 0.8392, 0.0128], ["C", 0.0026, 0.3363, 0.0132], ["Si", 0.167, 0.6671, 0.0554], ["Si", 0.334, 0.0005, 0.0552], ["Si", 0.1669, 0.1673, 0.0553], ["Si", 0.3337, 0.5004, 0.0549], ["Si", 0.4995, 0.8341, 0.0549], ["Si", 0.5, 0.3341, 0.055], ["Si", 0.6669, 0.6676, 0.0553], ["Si", 0.8334, 0.0014, 0.0553], ["Si", 0.6668, 0.1673, 0.055], ["Si", 0.8337, 0.5005, 0.0553], ["Si", 0.0007, 0.8345, 0.055], ["Si", 0.0004, 0.3335, 0.055], ["C", 0.1667, 0.5, 0.0691], ["C", 0.3333, 0.8333, 0.0691], ["C", 0.1667, 1.0, 0.0691], ["C", 0.3333, 0.3333, 0.0691], ["C", 0.5, 0.6667, 0.0691], ["C", 0.5, 0.1667, 0.0691], ["C", 0.6667, 0.5, 0.0691], ["C", 0.8333, 0.8333, 0.0691], ["C", 0.6667, 1.0, 0.0691], ["C", 0.8333, 0.3333, 0.0691], ["C", 0.0, 0.6667, 0.0691], ["C", 0.0, 0.1667, 0.0691], ["Si", 0.1667, 0.5, 0.1107], ["Si", 0.3333, 0.8333, 0.1107], ["Si", 0.1667, 1.0, 0.1107], ["Si", 0.3333, 0.3333, 0.1107], ["Si", 0.5, 0.6667, 0.1107], ["Si", 0.5, 0.1667, 0.1107], ["Si", 0.6667, 0.5, 0.1107], ["Si", 0.8333, 0.8333, 0.1107], ["Si", 0.6667, 1.0, 0.1107], ["Si", 0.8333, 0.3333, 0.1107], ["Si", 0.0, 0.6667, 0.1107], ["Si", 0.0, 0.1667, 0.1107], ["C", 0.1667, 0.6667, 0.1246], ["C", 0.3333, 0.0, 0.1246], ["C", 0.1667, 0.1667, 0.1246], ["C", 0.3333, 0.5, 0.1246], ["C", 0.5, 0.8333, 0.1246], ["C", 0.5, 0.3333, 0.1246], ["C", 0.6667, 0.6667, 0.1246], ["C", 0.8333, 0.0, 0.1246], ["C", 0.6667, 0.1667, 0.1246], ["C", 0.8333, 0.5, 0.1246], ["C", 0.0, 0.8333, 0.1246], ["C", 0.0, 0.3333, 0.1246], ["Si", 0.1667, 0.6667, 0.1661], ["Si", 0.3333, 0.0, 0.1661], ["Si", 0.1667, 0.1667, 0.1661], ["Si", 0.3333, 0.5, 0.1661], ["Si", 0.5, 0.8333, 0.1661], ["Si", 0.5, 0.3333, 0.1661], ["Si", 0.6667, 0.6667, 0.1661], ["Si", 0.8333, 0.0, 0.1661], ["Si", 0.6667, 0.1667, 0.1661], ["Si", 0.8333, 0.5, 0.1661], ["Si", 0.0, 0.8333, 0.1661], ["Si", 0.0, 0.3333, 0.1661], ["C", 1.0, 0.5, 0.1798], ["C", 0.1667, 0.8333, 0.1798], ["C", 0.0, 0.0, 0.1798], ["C", 0.1667, 0.3333, 0.1798], ["C", 0.3333, 0.6667, 0.1798], ["C", 0.3333, 0.1667, 0.1798], ["C", 0.5, 0.5, 0.1798], ["C", 0.6667, 0.8333, 0.1798], ["C", 0.5, 1.0, 0.1798], ["C", 0.6667, 0.3333, 0.1798], ["C", 0.8333, 0.6667, 0.1798], ["C", 0.8333, 0.1667, 0.1798], ["Si", 1.0, 0.5, 0.2215], ["Si", 0.1667, 0.8333, 0.2215], ["Si", 0.0, 0.0, 0.2215], ["Si", 0.1667, 0.3333, 0.2215], ["Si", 0.3333, 0.6667, 0.2215], ["Si", 0.3333, 0.1667, 0.2215], ["Si", 0.5, 0.5, 0.2215], ["Si", 0.6667, 0.8333, 0.2215], ["Si", 0.5, 1.0, 0.2215], ["Si", 0.6667, 0.3333, 0.2215], ["Si", 0.8333, 0.6667, 0.2215], ["Si", 0.8333, 0.1667, 0.2215], ["C", 0.1667, 0.6667, 0.2353], ["C", 0.3333, 0.0, 0.2353], ["C", 0.1667, 0.1667, 0.2353], ["C", 0.3333, 0.5, 0.2353], ["C", 0.5, 0.8333, 0.2353], ["C", 0.5, 0.3333, 0.2353], ["C", 0.6667, 0.6667, 0.2353], ["C", 0.8333, 0.0, 0.2353], ["C", 0.6667, 0.1667, 0.2353], ["C", 0.8333, 0.5, 0.2353], ["C", 0.0, 0.8333, 0.2353], ["C", 0.0, 0.3333, 0.2353], ["H", 0.1667, 0.6667, 0.2588], ["H", 0.3333, 0.0, 0.2588], ["H", 0.1667, 0.1667, 0.2588], ["H", 0.3333, 0.5, 0.2588], ["H", 0.5, 0.8333, 0.2588], ["H", 0.5, 0.3333, 0.2588], ["H", 0.6667, 0.6667, 0.2588], ["H", 0.8333, 0.0, 0.2588], ["H", 0.6667, 0.1667, 0.2588], ["H", 0.8333, 0.5, 0.2588], ["H", 0.0, 0.8333, 0.2588], ["H", 0.0, 0.3333, 0.2588], ["O", 0.3436, 0.6674, 0.6383], ["Y", 0.6277, 0.4175, 0.8715], ["O", 0.4864, 0.9798, 0.6383], ["Y", 0.1696, 0.0218, 0.6754], ["O", 0.5671, 0.5459, 0.9], ["Mg", 0.5064, 0.675, 0.6602], ["O", 0.2887, 0.0683, 0.7866], ["O", 0.717, 0.357, 0.7606], ["O", 0.6741, 0.3485, 0.9635], ["O", 0.6809, 0.8929, 0.8429], ["O", 0.8052, 0.3003, 0.8413], ["O", 0.644, 0.8458, 0.7457], ["Y", 0.9001, 0.5328, 0.8251], ["O", 0.1341, 0.9509, 0.8428], ["O", 0.0037, 0.9956, 0.6398], ["O", 0.817, 0.1706, 0.8988], ["Y", 0.035, 0.7825, 0.8779], ["Y", 0.3072, 0.8111, 0.6666], ["O", 0.9875, 0.1532, 0.8451], ["O", 0.567, 0.3245, 0.7019], ["O", 0.3202, 0.6613, 0.9628], ["Y", 0.5566, 0.8403, 0.7973], ["O", 0.4845, 0.4399, 0.758], ["O", 0.8915, 0.5111, 0.6921], ["O", 0.103, 0.8005, 0.6883], ["Y", 0.196, 0.3135, 0.8665], ["O", 0.2523, 0.9165, 0.9018], ["O", 0.0676, 0.4965, 0.8043], ["Mg", 0.3019, 0.9524, 0.8204], ["O", 0.988, 0.0117, 0.789], ["O", 0.1686, 0.7542, 0.749], ["O", 0.3493, 0.5524, 0.8481], ["O", 0.6697, 0.342, 0.6389], ["Y", 0.7235, 0.5659, 0.7714], ["Mg", 0.7782, 0.8199, 0.7172], ["Y", 0.5662, 0.1584, 0.6697], ["O", 0.5103, 0.019, 0.962], ["O", 0.5161, 0.5199, 0.9629], ["Y", 0.617, 0.2097, 0.8068], ["O", 0.2074, 0.3079, 0.8084], ["Mg", 0.039, 0.137, 0.7299], ["Y", 0.1385, 0.979, 0.9363], ["O", 0.826, 0.6594, 0.6384], ["O", 0.055, 0.5933, 0.8624], ["O", 0.6461, 0.4302, 0.816], ["O", 0.0045, 0.5125, 0.6374], ["Y", 0.0771, 0.8957, 0.7648], ["O", 0.8214, 0.662, 0.8549], ["Y", 0.8576, 0.8477, 0.8243], ["Y", 0.4079, 0.3384, 0.9317], ["Y", 0.9851, 0.1751, 0.9299], ["O", 0.9044, 0.0101, 0.6995], ["O", 0.8344, 0.6698, 0.9641], ["Y", 0.463, 0.6284, 0.7335], ["Y", 0.9815, 0.2498, 0.7991], ["O", 0.517, 0.8051, 0.9072], ["O", 0.8741, 0.728, 0.737], ["Mg", 0.9878, 0.6657, 0.6576], ["O", 0.9285, 0.8461, 0.9113], ["O", 0.6143, 0.6598, 0.695], ["O", 0.9967, 0.0213, 0.9641], ["O", 0.1334, 0.3289, 0.642], ["Mg", 0.7872, 0.1028, 0.8572], ["O", 0.007, 0.5064, 0.9637], ["O", 0.1938, 0.1844, 0.9081], ["O", 0.5047, 0.5098, 0.6395], ["O", 0.7571, 0.2031, 0.6983], ["O", 0.96, 0.2348, 0.7501], ["Mg", 0.2137, 0.6142, 0.8371], ["O", 0.8342, 0.1828, 0.9625], ["Mg", 0.1678, 0.1134, 0.8145], ["Y", 0.7052, 0.7235, 0.9347], ["O", 0.3257, 0.1633, 0.9638], ["Mg", 0.2099, 0.6515, 0.7795], ["Mg", 0.8374, 0.9929, 0.6583], ["O", 0.3784, 0.6262, 0.7762], ["Y", 0.3715, 0.8425, 0.9331], ["O", 0.3237, 0.7884, 0.8126], ["Mg", 0.9351, 0.3927, 0.8842], ["Y", 0.4281, 0.4657, 0.8069], ["Y", 0.9616, 0.3425, 0.6677], ["Mg", 0.3568, 0.8813, 0.729], ["O", 0.4723, 0.0905, 0.8414], ["O", 0.3879, 0.3024, 0.8551], ["O", 0.7251, 0.0844, 0.7927], ["Y", 0.67, 0.1987, 0.9295], ["O", 0.1057, 0.3976, 0.9048], ["O", 0.3392, 0.154, 0.6415], ["O", 0.169, 0.3346, 0.9626], ["O", 0.9335, 0.7143, 0.7959], ["O", 0.8237, 0.1594, 0.6396], ["Y", 0.7255, 0.0851, 0.7426], ["Mg", 0.8485, 0.5148, 0.9458], ["Y", 0.66, 0.5064, 0.6702], ["O", 0.8029, 0.4349, 0.9063], ["O", 0.5033, 0.0497, 0.7513], ["Mg", 0.0088, 0.6711, 0.7197], ["O", 0.6667, 0.8358, 0.6391], ["O", 0.6459, 0.6926, 0.8014], ["Y", 0.5431, 0.7052, 0.8713], ["O", 0.3755, 0.0086, 0.6944], ["O", 0.1843, 0.8375, 0.9636], ["O", 0.6713, 0.8501, 0.9645], ["O", 0.1571, 0.8296, 0.6359], ["Mg", 0.7549, 0.3638, 0.719], ["Y", 0.4238, 0.207, 0.7422], ["Mg", 0.3563, 0.1068, 0.8747], ["O", 0.5056, 0.2333, 0.9047], ["O", 0.1933, 0.096, 0.7254], ["O", 0.3693, 0.7248, 0.7045], ["Mg", 0.1612, 0.4936, 0.9436]]}, "structure_after_r2scan": {"lattice_angstrom": [[9.228, 5.328, 0.0], [-9.228, 5.328, 0.0], [0.0, 0.0, 45.479]], "sites_fractional": [["Si", 0.0011, 0.501, 0.601], ["Si", 0.1653, 0.8332, 0.6004], ["Si", 0.0027, 0.9984, 0.6025], ["Si", 0.1609, 0.3298, 0.606], ["Si", 0.3338, 0.6634, 0.6022], ["Si", 0.3336, 0.1638, 0.6052], ["Si", 0.4975, 0.498, 0.6033], ["Si", 0.6658, 0.8323, 0.6027], ["Si", 0.4959, 0.9935, 0.6017], ["Si", 0.6673, 0.3337, 0.6024], ["Si", 0.8312, 0.6655, 0.6023], ["Si", 0.83, 0.164, 0.6025], ["C", 0.1685, 0.6665, 0.5882], ["C", 0.333, 0.9998, 0.5885], ["C", 0.1682, 0.1673, 0.5904], ["C", 0.3293, 0.4947, 0.5899], ["C", 0.4997, 0.8303, 0.5882], ["C", 0.4989, 0.3318, 0.59], ["C", 0.6646, 0.6651, 0.5891], ["C", 0.8339, 0.9992, 0.5894], ["C", 0.6639, 0.1641, 0.5893], ["C", 0.833, 0.4997, 0.5884], ["C", 0.9975, 0.8311, 0.5881], ["C", 0.9973, 0.331, 0.5893], ["Si", 0.1673, 0.6666, 0.5469], ["Si", 0.3334, 0.0005, 0.5472], ["Si", 0.1676, 0.1675, 0.5482], ["Si", 0.3321, 0.4983, 0.5479], ["Si", 0.4999, 0.8325, 0.547], ["Si", 0.4992, 0.3327, 0.5479], ["Si", 0.6662, 0.6664, 0.5474], ["Si", 0.8335, 0.9998, 0.5475], ["Si", 0.6661, 0.1663, 0.5474], ["Si", 0.833, 0.4999, 0.5471], ["Si", 0.9991, 0.8329, 0.5469], ["Si", 0.9997, 0.3326, 0.5475], ["C", 0.1667, 0.5, 0.5335], ["C", 0.3333, 0.8333, 0.5335], ["C", 0.1667, 1.0, 0.5335], ["C", 0.3333, 0.3333, 0.5335], ["C", 0.5, 0.6667, 0.5335], ["C", 0.5, 0.1667, 0.5335], ["C", 0.6667, 0.5, 0.5335], ["C", 0.8333, 0.8333, 0.5335], ["C", 0.6667, 1.0, 0.5335], ["C", 0.8333, 0.3333, 0.5335], ["C", 0.0, 0.6667, 0.5335], ["C", 0.0, 0.1667, 0.5335], ["Si", 0.1667, 0.5, 0.4918], ["Si", 0.3333, 0.8333, 0.4918], ["Si", 0.1667, 1.0, 0.4918], ["Si", 0.3333, 0.3333, 0.4918], ["Si", 0.5, 0.6667, 0.4918], ["Si", 0.5, 0.1667, 0.4918], ["Si", 0.6667, 0.5, 0.4918], ["Si", 0.8333, 0.8333, 0.4918], ["Si", 0.6667, 1.0, 0.4918], ["Si", 0.8333, 0.3333, 0.4918], ["Si", 0.0, 0.6667, 0.4918], ["Si", 0.0, 0.1667, 0.4918], ["C", 0.1667, 0.6667, 0.478], ["C", 0.3333, 0.0, 0.478], ["C", 0.1667, 0.1667, 0.478], ["C", 0.3333, 0.5, 0.478], ["C", 0.5, 0.8333, 0.478], ["C", 0.5, 0.3333, 0.478], ["C", 0.6667, 0.6667, 0.478], ["C", 0.8333, 0.0, 0.478], ["C", 0.6667, 0.1667, 0.478], ["C", 0.8333, 0.5, 0.478], ["C", 0.0, 0.8333, 0.478], ["C", 0.0, 0.3333, 0.478], ["Si", 0.1667, 0.6667, 0.4365], ["Si", 0.3333, 0.0, 0.4365], ["Si", 0.1667, 0.1667, 0.4365], ["Si", 0.3333, 0.5, 0.4365], ["Si", 0.5, 0.8333, 0.4365], ["Si", 0.5, 0.3333, 0.4365], ["Si", 0.6667, 0.6667, 0.4365], ["Si", 0.8333, 0.0, 0.4365], ["Si", 0.6667, 0.1667, 0.4365], ["Si", 0.8333, 0.5, 0.4365], ["Si", 0.0, 0.8333, 0.4365], ["Si", 0.0, 0.3333, 0.4365], ["C", 1.0, 0.5, 0.4228], ["C", 0.1667, 0.8333, 0.4228], ["C", 0.0, 0.0, 0.4228], ["C", 0.1667, 0.3333, 0.4228], ["C", 0.3333, 0.6667, 0.4228], ["C", 0.3333, 0.1667, 0.4228], ["C", 0.5, 0.5, 0.4228], ["C", 0.6667, 0.8333, 0.4228], ["C", 0.5, 1.0, 0.4228], ["C", 0.6667, 0.3333, 0.4228], ["C", 0.8333, 0.6667, 0.4228], ["C", 0.8333, 0.1667, 0.4228], ["Si", 1.0, 0.5, 0.3811], ["Si", 0.1667, 0.8333, 0.3811], ["Si", 0.0, 0.0, 0.3811], ["Si", 0.1667, 0.3333, 0.3811], ["Si", 0.3333, 0.6667, 0.3811], ["Si", 0.3333, 0.1667, 0.3811], ["Si", 0.5, 0.5, 0.3811], ["Si", 0.6667, 0.8333, 0.3811], ["Si", 0.5, 1.0, 0.3811], ["Si", 0.6667, 0.3333, 0.3811], ["Si", 0.8333, 0.6667, 0.3811], ["Si", 0.8333, 0.1667, 0.3811], ["C", 0.1667, 0.6667, 0.3673], ["C", 0.3333, 0.0, 0.3673], ["C", 0.1667, 0.1667, 0.3673], ["C", 0.3333, 0.5, 0.3673], ["C", 0.5, 0.8333, 0.3673], ["C", 0.5, 0.3333, 0.3673], ["C", 0.6667, 0.6667, 0.3673], ["C", 0.8333, 0.0, 0.3673], ["C", 0.6667, 0.1667, 0.3673], ["C", 0.8333, 0.5, 0.3673], ["C", 0.0, 0.8333, 0.3673], ["C", 0.0, 0.3333, 0.3673], ["H", 0.1667, 0.6667, 0.3437], ["H", 0.3333, 0.0, 0.3437], ["H", 0.1667, 0.1667, 0.3437], ["H", 0.3333, 0.5, 0.3437], ["H", 0.5, 0.8333, 0.3437], ["H", 0.5, 0.3333, 0.3437], ["H", 0.6667, 0.6667, 0.3437], ["H", 0.8333, 0.0, 0.3437], ["H", 0.6667, 0.1667, 0.3437], ["H", 0.8333, 0.5, 0.3437], ["H", 0.0, 0.8333, 0.3437], ["H", 0.0, 0.3333, 0.3437], ["Si", 0.0019, 0.5009, 0.0004], ["Si", 0.1708, 0.8323, 0.9999], ["Si", 0.9981, 0.0027, 0.0001], ["Si", 0.1674, 0.3312, 0.0], ["Si", 0.332, 0.6648, 0.9999], ["Si", 0.3311, 0.1637, 0.0002], ["Si", 0.5029, 0.5041, 0.9992], ["Si", 0.6675, 0.8375, 0.9999], ["Si", 0.5025, 0.0036, 0.9992], ["Si", 0.6657, 0.3354, 0.9999], ["Si", 0.8339, 0.6689, 0.0004], ["Si", 0.8344, 0.1701, 0.9996], ["C", 0.1673, 0.6661, 0.0142], ["C", 0.3354, 0.0002, 0.0138], ["C", 0.1666, 0.1661, 0.0141], ["C", 0.3344, 0.4998, 0.0132], ["C", 0.4985, 0.8342, 0.013], ["C", 0.4987, 0.3341, 0.013], ["C", 0.6678, 0.6695, 0.0138], ["C", 0.8332, 0.0032, 0.0139], ["C", 0.6675, 0.1692, 0.0133], ["C", 0.8341, 0.5011, 0.0136], ["C", 0.0026, 0.8356, 0.0128], ["C", 0.0018, 0.3343, 0.0137], ["Si", 0.1668, 0.6665, 0.0554], ["Si", 0.3339, 0.9999, 0.0552], ["Si", 0.1665, 0.1666, 0.0554], ["Si", 0.3336, 0.4999, 0.055], ["Si", 0.4994, 0.8334, 0.0549], ["Si", 0.4996, 0.3335, 0.055], ["Si", 0.6666, 0.667, 0.0552], ["Si", 0.8333, 0.0007, 0.0553], ["Si", 0.6666, 0.1669, 0.0551], ["Si", 0.8334, 0.5, 0.0552], ["Si", 0.0006, 0.8338, 0.055], ["Si", 0.0002, 0.3333, 0.0552], ["C", 0.1667, 0.5, 0.0691], ["C", 0.3333, 0.8333, 0.0691], ["C", 0.1667, 1.0, 0.0691], ["C", 0.3333, 0.3333, 0.0691], ["C", 0.5, 0.6667, 0.0691], ["C", 0.5, 0.1667, 0.0691], ["C", 0.6667, 0.5, 0.0691], ["C", 0.8333, 0.8333, 0.0691], ["C", 0.6667, 1.0, 0.0691], ["C", 0.8333, 0.3333, 0.0691], ["C", 0.0, 0.6667, 0.0691], ["C", 0.0, 0.1667, 0.0691], ["Si", 0.1667, 0.5, 0.1107], ["Si", 0.3333, 0.8333, 0.1107], ["Si", 0.1667, 1.0, 0.1107], ["Si", 0.3333, 0.3333, 0.1107], ["Si", 0.5, 0.6667, 0.1107], ["Si", 0.5, 0.1667, 0.1107], ["Si", 0.6667, 0.5, 0.1107], ["Si", 0.8333, 0.8333, 0.1107], ["Si", 0.6667, 1.0, 0.1107], ["Si", 0.8333, 0.3333, 0.1107], ["Si", 0.0, 0.6667, 0.1107], ["Si", 0.0, 0.1667, 0.1107], ["C", 0.1667, 0.6667, 0.1246], ["C", 0.3333, 0.0, 0.1246], ["C", 0.1667, 0.1667, 0.1246], ["C", 0.3333, 0.5, 0.1246], ["C", 0.5, 0.8333, 0.1246], ["C", 0.5, 0.3333, 0.1246], ["C", 0.6667, 0.6667, 0.1246], ["C", 0.8333, 0.0, 0.1246], ["C", 0.6667, 0.1667, 0.1246], ["C", 0.8333, 0.5, 0.1246], ["C", 0.0, 0.8333, 0.1246], ["C", 0.0, 0.3333, 0.1246], ["Si", 0.1667, 0.6667, 0.1661], ["Si", 0.3333, 0.0, 0.1661], ["Si", 0.1667, 0.1667, 0.1661], ["Si", 0.3333, 0.5, 0.1661], ["Si", 0.5, 0.8333, 0.1661], ["Si", 0.5, 0.3333, 0.1661], ["Si", 0.6667, 0.6667, 0.1661], ["Si", 0.8333, 0.0, 0.1661], ["Si", 0.6667, 0.1667, 0.1661], ["Si", 0.8333, 0.5, 0.1661], ["Si", 0.0, 0.8333, 0.1661], ["Si", 0.0, 0.3333, 0.1661], ["C", 1.0, 0.5, 0.1798], ["C", 0.1667, 0.8333, 0.1798], ["C", 0.0, 0.0, 0.1798], ["C", 0.1667, 0.3333, 0.1798], ["C", 0.3333, 0.6667, 0.1798], ["C", 0.3333, 0.1667, 0.1798], ["C", 0.5, 0.5, 0.1798], ["C", 0.6667, 0.8333, 0.1798], ["C", 0.5, 1.0, 0.1798], ["C", 0.6667, 0.3333, 0.1798], ["C", 0.8333, 0.6667, 0.1798], ["C", 0.8333, 0.1667, 0.1798], ["Si", 1.0, 0.5, 0.2215], ["Si", 0.1667, 0.8333, 0.2215], ["Si", 0.0, 0.0, 0.2215], ["Si", 0.1667, 0.3333, 0.2215], ["Si", 0.3333, 0.6667, 0.2215], ["Si", 0.3333, 0.1667, 0.2215], ["Si", 0.5, 0.5, 0.2215], ["Si", 0.6667, 0.8333, 0.2215], ["Si", 0.5, 1.0, 0.2215], ["Si", 0.6667, 0.3333, 0.2215], ["Si", 0.8333, 0.6667, 0.2215], ["Si", 0.8333, 0.1667, 0.2215], ["C", 0.1667, 0.6667, 0.2353], ["C", 0.3333, 0.0, 0.2353], ["C", 0.1667, 0.1667, 0.2353], ["C", 0.3333, 0.5, 0.2353], ["C", 0.5, 0.8333, 0.2353], ["C", 0.5, 0.3333, 0.2353], ["C", 0.6667, 0.6667, 0.2353], ["C", 0.8333, 0.0, 0.2353], ["C", 0.6667, 0.1667, 0.2353], ["C", 0.8333, 0.5, 0.2353], ["C", 0.0, 0.8333, 0.2353], ["C", 0.0, 0.3333, 0.2353], ["H", 0.1667, 0.6667, 0.2588], ["H", 0.3333, 0.0, 0.2588], ["H", 0.1667, 0.1667, 0.2588], ["H", 0.3333, 0.5, 0.2588], ["H", 0.5, 0.8333, 0.2588], ["H", 0.5, 0.3333, 0.2588], ["H", 0.6667, 0.6667, 0.2588], ["H", 0.8333, 0.0, 0.2588], ["H", 0.6667, 0.1667, 0.2588], ["H", 0.8333, 0.5, 0.2588], ["H", 0.0, 0.8333, 0.2588], ["H", 0.0, 0.3333, 0.2588], ["O", 0.344, 0.6663, 0.6384], ["Y", 0.6382, 0.3944, 0.8715], ["O", 0.4869, 0.9791, 0.6378], ["Y", 0.1613, 0.0114, 0.6732], ["O", 0.5608, 0.5215, 0.8989], ["Mg", 0.509, 0.6754, 0.6601], ["O", 0.3084, 0.0498, 0.7911], ["O", 0.7266, 0.3486, 0.7596], ["O", 0.6691, 0.3437, 0.9634], ["O", 0.6916, 0.8784, 0.8437], ["O", 0.7696, 0.2934, 0.847], ["O", 0.6574, 0.8482, 0.7455], ["Y", 0.8968, 0.5041, 0.8235], ["O", 0.1228, 0.9106, 0.844], ["O", 0.0036, 0.9929, 0.6385], ["O", 0.8091, 0.1506, 0.9002], ["Y", 0.0281, 0.7456, 0.8795], ["Y", 0.3119, 0.813, 0.6662], ["O", 0.9869, 0.1971, 0.849], ["O", 0.5781, 0.3216, 0.7009], ["O", 0.3192, 0.6545, 0.9634], ["Y", 0.5654, 0.8295, 0.798], ["O", 0.4905, 0.4335, 0.7548], ["O", 0.9044, 0.5089, 0.6925], ["O", 0.1105, 0.7968, 0.6887], ["Y", 0.1985, 0.3026, 0.8693], ["O", 0.2481, 0.8931, 0.9026], ["O", 0.068, 0.4721, 0.803], ["Mg", 0.2956, 0.9143, 0.824], ["O", 0.0005, 0.9991, 0.7954], ["O", 0.1749, 0.7468, 0.7499], ["O", 0.353, 0.5273, 0.8478], ["O", 0.6727, 0.3389, 0.6388], ["Y", 0.7268, 0.5536, 0.7702], ["Mg", 0.791, 0.8186, 0.7165], ["Y", 0.5782, 0.1543, 0.6693], ["O", 0.5107, 0.0125, 0.9624], ["O", 0.5124, 0.5117, 0.9628], ["Y", 0.5811, 0.1792, 0.8066], ["O", 0.2146, 0.2858, 0.8045], ["Mg", 0.0445, 0.1246, 0.7284], ["Y", 0.1336, 0.9641, 0.9359], ["O", 0.8294, 0.6586, 0.6387], ["O", 0.0541, 0.5655, 0.8608], ["O", 0.6237, 0.406, 0.8136], ["O", 0.0069, 0.5108, 0.6372], ["Y", 0.0898, 0.8922, 0.7675], ["O", 0.8182, 0.6276, 0.8547], ["Y", 0.8621, 0.8187, 0.8254], ["Y", 0.4136, 0.3247, 0.9326], ["Y", 0.9854, 0.1679, 0.9313], ["O", 0.93, 0.9998, 0.6963], ["O", 0.8304, 0.6643, 0.9642], ["Y", 0.4758, 0.6302, 0.7324], ["Y", 0.9931, 0.2258, 0.799], ["O", 0.5161, 0.7773, 0.9083], ["O", 0.8832, 0.7283, 0.7381], ["Mg", 0.9909, 0.6618, 0.6579], ["O", 0.9232, 0.8203, 0.9111], ["O", 0.6246, 0.6602, 0.6944], ["O", 0.9953, 0.0111, 0.964], ["O", 0.1358, 0.3265, 0.6418], ["Mg", 0.7692, 0.0923, 0.8573], ["O", 0.0046, 0.5018, 0.9641], ["O", 0.1934, 0.1746, 0.9103], ["O", 0.5038, 0.5081, 0.6396], ["O", 0.7656, 0.1955, 0.6991], ["O", 0.9631, 0.2127, 0.7504], ["Mg", 0.2108, 0.5818, 0.8361], ["O", 0.8357, 0.1793, 0.9633], ["Mg", 0.2016, 0.1078, 0.8193], ["Y", 0.6935, 0.7105, 0.9349], ["O", 0.3212, 0.1521, 0.9642], ["Mg", 0.2132, 0.635, 0.7791], ["Mg", 0.8402, 0.9903, 0.6573], ["O", 0.3862, 0.6174, 0.7749], ["Y", 0.3778, 0.8334, 0.934], ["O", 0.3266, 0.7602, 0.8136], ["Mg", 0.9323, 0.3683, 0.8832], ["Y", 0.429, 0.4528, 0.8041], ["Y", 0.9662, 0.3409, 0.6667], ["Mg", 0.3593, 0.8761, 0.7289], ["O", 0.4739, 0.0488, 0.8441], ["O", 0.3496, 0.2359, 0.8527], ["O", 0.72, 0.0776, 0.7952], ["Y", 0.6744, 0.191, 0.9311], ["O", 0.1043, 0.3871, 0.9064], ["O", 0.3359, 0.1524, 0.6413], ["O", 0.1652, 0.3276, 0.9636], ["O", 0.9347, 0.6931, 0.7959], ["O", 0.8219, 0.1574, 0.6396], ["Y", 0.7267, 0.0857, 0.7449], ["Mg", 0.8466, 0.5101, 0.946], ["Y", 0.6603, 0.5022, 0.6689], ["O", 0.8097, 0.4269, 0.9068], ["O", 0.5042, 0.0436, 0.7518], ["Mg", 0.0155, 0.6707, 0.7202], ["O", 0.6673, 0.8362, 0.6391], ["O", 0.6519, 0.6804, 0.8005], ["Y", 0.5442, 0.6867, 0.871], ["O", 0.3855, 0.0112, 0.6949], ["O", 0.1866, 0.8319, 0.9639], ["O", 0.6688, 0.8437, 0.9645], ["O", 0.1577, 0.8309, 0.6363], ["Mg", 0.7653, 0.3607, 0.7181], ["Y", 0.4326, 0.2015, 0.7389], ["Mg", 0.3597, 0.0771, 0.876], ["O", 0.5069, 0.2145, 0.9049], ["O", 0.1963, 0.0802, 0.7294], ["O", 0.3821, 0.7271, 0.7036], ["Mg", 0.1588, 0.4859, 0.9446]]}, "definitions": "The barrier for holes is the channel's valence edge less the insulator's, and that for electrons is the insulator's conduction edge less the channel's. By our own rule, the glass's valence edge passes over one filled level for every 20 anions, which in oxides usually puts it 0.2 to 0.7 eV under the highest, and with nitrogen can put it further. Its conduction edge passes over up to as many empty levels that are spread over fewer than ten atoms.", "run_times": ["r²SCAN and HSE06 on the channel's crystal (8 atoms): 8 s on 16 vCPUs (Intel Xeon).", "melt, quench and vibrations of the glass with PET-MAD, 6 runs (108 atoms): 1,832 to 1,926 s each on 4 vCPUs (AMD EPYC).", "r²SCAN relaxation of the glass in the DFT code, 6 runs (108 atoms): 109 to 269 s each on 16 vCPUs (AMD EPYC, Intel Xeon).", "levels of the glass in the DFT code, once with HSE06 and twice with dielectric-dependent PBE0, 6 runs (108 atoms): 342 to 834 s each on 16 vCPUs (AMD EPYC, Intel Xeon).", "melt and quench of the insulator on the channel with PET-MAD, 10 runs (279 atoms): 917 to 1,557 s each on 16 vCPUs (AMD EPYC, Intel Xeon).", "r²SCAN relaxation of the stack in the DFT code, 10 runs (375 atoms): 253 to 888 s each on 16 vCPUs (AMD EPYC, Intel Xeon)."]}